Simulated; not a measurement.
{"formula": "CaGaIrO6", "space_group": "P-31c", "property": "plasma frequency and Fermi velocity", "method": {"name": "r²SCAN", "program": "The DFT code and BoltzTraP2 26.3.1", "known_error": "In our tests on 28 metals, its plasma frequencies missed the measured ones by 13% in the median and were mostly too high, most of all in the magnets Fe and FeSn, at 1.7 and 2.6 times the measured."}, "notes": ["BoltzTraP2 interpolated the bands from 1008 irreducible k-points. The sums over the Fermi surface are at 300 K, without spin–orbit coupling, averaged over magnetic domains. The plasma frequency is Drude's, unscreened. All electrons are taken to have one mean free path λ, which isn't calculated. Correlations that make electrons heavier are left out.", "These are the figures of the magnetic order that is given, and can change much with that order.", "The remaining notes are on the crystal's structure and ground state.", "Without a U, r²SCAN can turn an insulating oxide or halide with moments into a metal.", "The magnetic orders were compared without spin–orbit coupling, which is strong on Ir, and can change which is lowest.", "r²SCAN can give a metal moments that are too large, or that the real one lacks, and can choose the wrong order."], "caution": "The crystal's structure or ground state is in some doubt; see the notes after the results.", "values": {"plasma_frequency_eV": 0.93, "rms_fermi_velocity_1e5_m_per_s": 1.09, "resistivity_times_mean_free_path_1e-16_ohm_m2": 70.3, "lowest_plasma_frequency_eV": 0.47, "highest_plasma_frequency_eV": 1.08, "resistivity_times_mean_free_path_along_best_axis_1e-16_ohm_m2": 54.3, "resistivity_times_mean_free_path_along_worst_axis_1e-16_ohm_m2": 172}, "structure": {"cell": {"a": 5.109, "c": 9.971}, "sites": [["Ca", "2b", 0, 0, 0], ["Ga", "2c", "1/3", "2/3", 0.25], ["Ir", "2d", "2/3", "1/3", 0.25], ["O", "12i", 0.0109, 0.373, 0.6447]], "relaxed_in": "r²SCAN", "starting_structure": "a calculated one from the Alexandria database"}, "ground_state": {"method": "r²SCAN", "program": "dft", "energy_above_hull_meV_per_atom": 85, "magnetic_order": "antiferromagnetic"}, "notes_on_the_results": {"notes": ["The plasma frequency is 1.08 eV in the ab plane and 0.47 along c, with a root mean square of 0.93. On their own k-mesh, these sums have 0.35 states per eV and atom at the Fermi level.", "The resistivity times λ is 54.3 × 10⁻¹⁶ Ω m² in the ab plane and 172 along c, with a harmonic mean of 70.3.", "The remaining notes are on the crystal's structure and ground state.", "In its magnetic order, a distortion strains the crystal by up to 0.6% and shifts atoms by up to 0.03 Å, which is averaged out in the structure that is given."]}, "run_times": {"this_property": ["r²SCAN single point with band energies, 9 runs (36 atoms, 224 k-points, spin-polarised): from 66 s (bands at 55 k-points) to 2.7 min (bands at 320 k-points) on 16 vCPUs (AMD EPYC), summing to 19 min.", "BoltzTraP2, band interpolation and Boltzmann transport, 4 runs (36 atoms, 16 bands): from 4 s (55 irreducible k-points) to 10 s (1,008 irreducible k-points) on 4 vCPUs (AMD EPYC), summing to 23 s.", "Together these used 5.2 vCPU-hours."]}}